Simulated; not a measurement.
{"step": "Ir(MeCp)(chd)* + O* → Ir(MeCp)* + cyclo[CH(O)CHCH2CH2CHCH]*", "covered_by": "O*, 14 in the cell, or 7.7 a nm²", "abbreviations": {"MeCp": "methylcyclopentadienyl, C6H7", "chd": "1,3-cyclohexadiene, C6H8"}, "face": "Ir(211)", "about": "Part of a network of reactions for the thermal atomic layer deposition of Ir on itself. The slab was cut from the crystal at rev-vdW-DF2's lattice (a = 3.859 Å), and is 8.5 Å thick, with its lowest 50% of atoms held. It has (111) terraces three atoms wide, between (100) steps. In rev-vdW-DF2's tests of this slab with Cl, CO and an adatom, a finer k-mesh than the energies' moved an energy of adsorption by up to 0.008 eV (0.4%), a wider cell (where the site was the same) by 0.009 eV (0.5%), and more held layers by 0.02 eV (1.2%), where the percentages are of those energies' mean size.", "method": "Plane-wave PAW DFT in our DFT code. rev-vdW-DF2 made the structures and vibrations, from starts that learned potentials proposed, and r²SCAN+rVV10, optB88-vdW and RPBE are single points on those structures. optB88-vdW is close kin to rev-vdW-DF2, so their agreement shows little. RPBE has no dispersion, so it binds large fragments too weakly, to the slab and to each other. A star marks what is adsorbed. Energies are electronic, with no zero-point energy unless they say so. PET-MAD ran with D3 dispersion. The slab is Ir120, with its lowest 60 atoms held, in a cell of 1.82 nm² by 27.5 Å, with a dipole correction. Its k-mesh is 2×2 shifted for structures and 2×2 shifted for energies, which are extrapolated from a Gaussian smearing of 0.2 eV. Each energy had a search for lower electronic states. rev-vdW-DF2's also tested for a magnet, and the other methods have spin only where it found one. In a bond or a structure the slab's atoms are marked (s) and the layer's (l), and z is from the slab's highest atom under the layer alone. Atoms count as bonded within 1.22 times the sum of their covalent radii plus 0.1 Å, and hollows of different stacking aren't told apart. Wavenumbers are with the slab held still, so by the reduced mass the stretch of a bond to one of its atoms is too low, by up to about half where that atom is much the lighter. The layer is held still too, so the stretch of a heavy atom's bond to one of its light atoms can be several times too low. The layer's copies are spectators, and whatever the equation names is added to them. Every structure has that same count, which stay whole on the slab but are arranged anew, and its energy is taken against the layer alone, as its own search arranged it, which needn't be the lowest way. What is added can squeeze the spectators into the rest of a small cell, which can cost more than on a wide face at this coverage. Only a metal atom that is added, bare or in a complex, may bond to spectators, and not if one of its ligands is their like. Any other bond to one counts as another species, and so as another step. Whether such a layer would form, or last at a process's temperature, isn't tested here. Each reactant and product is at its lowest found, in a cell of its own with the whole layer. But Ir(MeCp)(chd)* was sought by landing the free molecule, so a lower form may lie behind a barrier. A path may pass through such a form, and the values still count from the given one.", "the_layer_alone_in_rev-vdW-DF2": {"copies_by_their_bonds": {"O to 2 Ir": 10, "O to 3 Ir": 4}}, "search": "The learned potential PET-MAD began 64 scans, and refined the lowest. Another search began from a low pose of Ir(MeCp)(chd)* that DFT had relaxed. DFT tried only the lowest few paths, and a lower one may exist. Moves between sites, of the spectators too, are taken to be faster than the step.", "known_errors": ["Against 15 barriers of small molecules on Ru, Rh, Ir and NiAl, derived from measurements (three are those of functionals that match molecular beams, one of them RPBE), the mean absolute error was 0.41 eV (46% of the mean size) in rev-vdW-DF2, 0.50 (55%) in r²SCAN+rVV10, 0.35 (39%) in optB88-vdW and 0.16 (18%) in RPBE. On average rev-vdW-DF2 put the 7 from the gas 0.56 eV (77%) too low, the 5 splittings on the surface 0.29 eV (31%) too low and the 3 recombinations 0.28 eV (22%) too high. In rev-vdW-DF2, 29 differences between them of over 0.2 eV (0.87 on average) were 58% off, and 86% had the right sign. So rev-vdW-DF2 missed our pass mark (0.2 eV and 25%, with differences under 50% off and 85% right in sign). RPBE met it. Trends between faces are barely tested. No measured case had a halogen, a precursor or a large ligand, or was on Mo or a silicide.", "In all 26 whole reactions that were checked against tabulated enthalpies (of metal halides, carbonyls and RuO₄), all four methods put the way from the gaseous precursor to the film too far uphill, by a mean 1.6 to 1.9 eV a molecule (47% to 57% of the mean size). Their spread doesn't show this error, and how it's shared among the steps is unknown.", "That check is of clean faces. Among spectators only two values were checked, water's binding among O on Ru and CO's barrier to burning among O on Rh (with 0.44 of a layer, against the measured 0.5), and the mean absolute error was 0.18 eV (20% of the mean size) in rev-vdW-DF2, 0.33 (37%) in r²SCAN+rVV10, 0.18 (21%) in optB88-vdW and 0.27 (30%) in RPBE. These are too few for a pass.", "A lower arrangement may exist. A fragment that is no step's reactant has seldom had such a start.", "Of 161 random states and tops on covered faces, a search twice as long from another seed found one lower by over 0.1 eV for 29 (18%), by 1.12 eV at most, and only a higher one for 25. It found one for 1 of the 2 that had none.", "In 14 random cases with no spin in the narrower cells, VASP's r²SCAN+rVV10 gave the saddles' heights over their two ends within 0.008 eV of this program's on average (1.0% of their mean size), and 0.04 eV at worst."], "outcome": "On the lowest proposed path DFT couldn't converge this step's saddle, so the barrier is only an estimate, which may be too high or too low. The top is no stationary point: DFT relaxed it with its reacting coordinates held where PET-MAD's path was highest, and with springs on any other bond within the adsorbate that was about to part. Its distances from the slab were held too, as a first relaxation slid away from that point or was otherwise unsound. ", "in_rev-vdW-DF2": {"apart": {"Ir(MeCp)(chd)*": "Ir to 3 Ir; C to 1 Ir (×4)", "O*": "O to 3 Ir"}, "at_the_top": {"bonds_to_the_slab_Å": {"Ir1–Ir(s)": [2.53, 2.56, 2.61, 2.64, 2.81], "C6–Ir(s)": [2.13], "C7–Ir(s)": [2.2], "C9–Ir(s)": [2.25], "C11–Ir(s)": [2.12], "O29–Ir(s)": [2.06]}, "own_bonds_Å": {"C2–C6": 1.51, "C6–C7": 1.49, "C7–C9": 1.43, "C9–C11": 1.48, "Ir1–C13": 2.21, "C6–C13": 1.52, "C11–C13": 1.51, "C15–C17": 1.47, "C17–C19": 1.34, "C19–C21": 1.5, "C21–C24": 1.54, "C15–C27": 1.43, "C24–C27": 1.49, "C15–O29": 1.76}, "bader_charge_e": -0.02, "bader_charges_e": {"Ir1": 0.17, "C2": 0.03, "C6": -0.07, "C7": -0.08, "C9": -0.07, "C11": -0.1, "C13": -0.13, "C15": 0.14, "C17": -0.0, "C19": -0.04, "C21": 0.05, "C24": 0.04, "C27": -0.03, "O29": -0.74}, "work_function_eV": {"the_layer_alone": 6.82, "with_it": 5.06}, "moment_of_the_cell_μB": 0.51, "wavenumbers_cm-1": "358i 58 62 87 104 109 119 133 145 151 157 171 181 227 242 249 296 326 342 365 397 399 455 472 523 568 572 609 671 679 717 748 764 775 828 842 864 887 893 903 928 938 955 956 968 972 986 1018 1032 1039 1048 1107 1111 1127 1152 1168 1197 1214 1254 1258 1306 1309 1347 1353 1356 1372 1391 1402 1419 1426 1431 1624 2833 2847 2897 2908 2948 2971 2979 2986 3021 3043 3069 3069 3072 3088 3110", "to_the_nearest_spectators_Å": ["H16–O(l) 1.75", "H28–O(l) 2.14", "H18–O(l) 2.54"]}}, "notes": ["Ir(MeCp)(chd)* is bound differently on the clean face (Ir to 5 Ir; C to 1 Ir (×7)), so the two faces' values are of unlike states.", "Some of the clean face's values are from a cell of another width.", "The clean face's top is no saddle."], "doubts": ["Some of these results are doubtful; see the notes after them."], "notes_on_the_results": {"doubts": ["Ir(MeCp)(chd)* has a ring that lies on the surface, and holds its Ir by only one carbon, so it's well on the way to splitting.", "In rev-vdW-DF2 1 of 6 starts of Ir(MeCp)(chd)* didn't stay as they were. The lowest of those became Ir(chd)* + (MeCp)*, 0.14 eV below the given state, which may be short-lived.", "Ir(MeCp)(chd)* on the clean face has a ring that lies on the slab, and holds its Ir by only one carbon, so it's well on the way to splitting.", "In rev-vdW-DF2 1 of 4 starts of Ir(MeCp)(chd)* on the clean face didn't stay as they were. The lowest of those became Ir(chd)* + (MeCp)*, 0.50 eV above the given state, which may be short-lived."]}, "run_times": ["a search for a fragment's layers with the learned potential PET-MAD (158 atoms): 4,424 s on 16 vCPUs (AMD EPYC).", "anneals by molecular dynamics, and relaxations with a learned potential, and not DFT (134 atoms): 85 s on one shared H100.", "relaxations with a learned potential, and not DFT (134 atoms): 1 s on one shared H100.", "rev-vdW-DF2 relaxation of a slab in our DFT code, 5 runs (134 atoms): 183 to 472 s each on 16 vCPUs (AMD EPYC, Intel Xeon).", "rev-vdW-DF2 single point on a slab in our DFT code, with a search for lower electronic states, 4 runs (134 to 163 atoms): 111 to 935 s each on 16 vCPUs (AMD EPYC, Intel Xeon).", "a search for a fragment's poses with the learned potential PET-MAD (148 atoms): 3,500 s on 16 vCPUs (Intel Xeon).", "a search for a step's saddles with the learned potential PET-MAD, 3 runs (149 to 163 atoms): 5,949 to 11,835 s each on 16 vCPUs (AMD EPYC, Intel Xeon).", "a search for a fragment's poses among spectators with the learned potential PET-MAD (162 atoms): 1,751 s on 16 vCPUs (AMD EPYC).", "a run of our DFT code that needed more memory (163 atoms): 32,684 s on 16 vCPUs (Intel Xeon).", "rev-vdW-DF2 search for a saddle and its ends in our DFT code, with the learned potential PET-MAD choosing the steps (163 atoms): 26,815 s on 32 vCPUs (Intel Xeon).", "r²SCAN+rVV10 single point on a slab in our DFT code, with a search for lower electronic states, 2 runs (134 to 163 atoms): 823 to 2,272 s each on 16 vCPUs (Intel Xeon).", "optB88-vdW single point on a slab in our DFT code, with a search for lower electronic states, 2 runs (134 to 163 atoms): 332 to 612 s each on 16 vCPUs (Intel Xeon).", "RPBE single point on a slab in our DFT code, with a search for lower electronic states, 2 runs (134 to 163 atoms): 224 to 493 s each on 16 vCPUs (Intel Xeon).", "rev-vdW-DF2 relaxation of a held top in our DFT code, with the learned potential PET-MAD choosing the steps, 2 runs (163 atoms): 656 to 1,228 s each on 16 vCPUs (AMD EPYC, Intel Xeon).", "rev-vdW-DF2 search for a saddle and its ends in our DFT code, with the learned potential PET-MAD choosing the steps (163 atoms): 10,754 s on 16 vCPUs (AMD EPYC).", "rev-vdW-DF2 force constants of an adsorbate by finite differences in our DFT code, 5 runs (163 atoms): 4,735 to 10,155 s each on 16 vCPUs (Intel Xeon)."]}